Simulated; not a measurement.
{"formula": "Bi5Nb2O12", "space_group": "C2/m", "property": "orbital make-up of the electronic states", "method": {"name": "r²SCAN, with Löwdin's projections of the states", "program": "our DFT code", "known_error": "In our tests on 61 crystals, our DFT code and VASP agreed within 0.05 eV on a centre and 1 point on a share nine times in ten, but another choice of orbitals often changes a share by 10 to 60% of itself, and typically moves a centre by 0.1 eV, or by 0.3 for an early metal's d and 0.7 for a metal's p."}, "notes": ["Our DFT code projects the states on free atoms' orbitals, made orthogonal by Löwdin's method, and our own script averages over energy, so counts and shares are approximate.", "A shell's centre is the mean energy of the middle 80% of its filled states, over all its element's atoms, and its marks are the means around their 10% and 90% points. Its count includes its share of the bonds, so a formally empty shell has one too.", "What a shell has below the lowest energy that is counted, as in the 2s bands of N, O and F, is left out, so its count can be short.", "Energies are from the valence-band top, and states are counted down to −12 eV, or −17 for Bi 6s. A shell may have gaps between its marks, so its centre is a mean and needn't be a level. Weight in a distant band can pull a mark far out, and the centre too.", "The shares of the highest filled and the lowest empty state are means over any states that are degenerate with them. Those within 0.3 eV can differ, since a flatter band nearby can outweigh that state.", "The rest of the states lies in shells that aren't named, such as most elements' outer s, or in no orbital, as between the atoms. Most metals' empty p shells aren't projected on, so their neighbours' counts and shares take in part of that weight.", "These states are calculated without spin–orbit coupling, which would split Bi 6p.", "The remaining notes are on the crystal's structure and ground state.", "With spin–orbit coupling a gap in r²SCAN is usually too narrow, so it needn't be nearer the real one than the gap without.", "r²SCAN can choose the wrong magnetic order, or give one to a crystal that really has none."], "caution": "The crystal's structure or ground state is in some doubt; see the notes after the results.", "values": {"filled_shells": {"Bi 6s": {"electrons_per_atom": 1.8, "centre_eV": -9.78, "lower_mark_eV": -11.6, "upper_mark_eV": -2.1}, "Bi 6p": {"electrons_per_atom": 1.3, "centre_eV": -5.42, "lower_mark_eV": -6.9, "upper_mark_eV": -3.5}, "Nb 4d": {"electrons_per_atom": 2.7, "centre_eV": -5.19, "lower_mark_eV": -7.1, "upper_mark_eV": -0.7}, "O 2p": {"electrons_per_atom": 5.0, "centre_eV": -4.4, "lower_mark_eV": -6.9, "upper_mark_eV": -2.5}}, "shares_within_0.3_eV_of_the_valence_band_top_percent": {"Nb 4d": 68, "O 2p": 22, "Bi 6p": 6, "Bi 6s": 1, "the rest": 3}, "shares_within_0.3_eV_of_the_conduction_band_bottom_percent": {"Nb 4d": 65, "O 2p": 17, "Bi 6p": 13, "the rest": 4}, "shares_of_the_highest_filled_state_percent": {"Nb 4d": 68, "O 2p": 23, "Bi 6p": 6, "Bi 6s": 1, "the rest": 2}, "shares_of_the_lowest_empty_state_percent": {"Nb 4d": 70, "O 2p": 18, "Bi 6p": 7, "the rest": 4}}, "structure": {"cell": {"a": 12.875, "b": 6.05, "c": 7.683, "beta": 108.34}, "sites": [["Bi", "2a", 0, 0, 0], ["Bi", "4i", 0.3023, 0, 0.1495], ["Bi", "4i", 0.3116, 0, 0.6859], ["Nb", "4h", 0, 0.2326, 0.5], ["O", "4i", 0.008, 0, 0.3144], ["O", "4i", 0.4971, 0, 0.6746], ["O", "8j", 0.1522, 0.2512, 0.082], ["O", "8j", 0.16, 0.2562, 0.5991]], "relaxed_in": "r²SCAN", "starting_structure": "a calculated one from the Alexandria database"}, "ground_state": {"method": "r²SCAN", "program": "our DFT code", "energy_above_hull_meV_per_atom": 111, "magnetic_order": "antiferromagnetic"}, "notes_on_the_results": {"notes": ["The remaining notes are on the crystal's structure and ground state.", "The ground state's band edges weren't searched for again with spin–orbit coupling, so its gap with that may be too wide.", "Where a spin is spread over several atoms, as here, the gap in r²SCAN was typically about half of HSE06's in our tests."]}, "run_times": {"this_property": ["Our DFT code, r²SCAN single point with density of states (38 atoms, 6×6×6 k-mesh, 10×10×10 k-mesh for the density of states, spin-polarised): 6.9 min on 16 vCPUs (AMD EPYC)."]}}